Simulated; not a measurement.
{"formula": "CsBeCrS3", "space_group": "Cmcm", "property": "magnetocrystalline anisotropy and orbital moments", "method": {"name": "r²SCAN with spin–orbit coupling, in the projected form, by second variation, without the spins' canting", "program": "dft", "known_error": "On insulators with first-row d³ or high-spin d⁵ ions in our tests, it missed the measured anisotropy by up to 0.35 meV per magnetic atom. On eight of those in the DFT code, second variation missed by up to 0.13 meV, which was half of that crystal's measured value, and gave the wrong sign for one with a tiny anisotropy. r²SCAN has no unique form for spins that can tilt. On 60 random magnets with small cells, in the DFT code but with older PAW data and coarser k-meshes, the spin–orbit part in its multicollinear form, which we trust less, differed from the projected form's by a median of 21%, and had the other sign for 6."}, "notes": ["These values belong to the calculated collinear order, which may well not be the real one, and another order would have others.", "The anisotropy is for 0 K, and includes the dipolar energy. We haven't tested the orbital moments against measurements.", "An element's sites are numbered as they come in the structure.", "The remaining notes are on the crystal's structure and ground state.", "r²SCAN can choose the wrong magnetic order, or give one to a crystal that really has none."], "caution": "Some of these results are doubtful; see the notes after them.", "structure": {"cell": {"a": 3.611, "b": 15.368, "c": 9.458}, "sites": [["Cs", "4c", 0, 0.2594, 0.25], ["Be", "4c", 0, 0.5333, 0.25], ["Cr", "4a", 0, 0, 0], ["S", "4c", 0, 0.9531, 0.25], ["S", "8f", 0, 0.3997, 0.5593]], "relaxed_in": "r²SCAN", "starting_structure": "a calculated one from the Open Quantum Materials Database"}, "values": {"anisotropy_constant_MJ_per_m3": 0.034, "anisotropy_energy_meV_per_magnetic_atom": 0.028, "easy_axis": "a", "hard_axis": "c", "direction_is_clear_of_the_known_error": false, "orbital_moments_μB": {"spins along a": {"Cr": -0.019}, "spins along b": {"Cr": -0.018}}}, "ground_state": {"method": "r²SCAN", "program": "dft", "energy_above_hull_meV_per_atom": 0, "magnetic_order": "antiferromagnetic"}, "notes_on_the_results": {"notes": ["In the calculated order, spins are parallel out to 3.61 Å, and opposed in all of the Cr–Cr pairs at 4.73 Å and in all at 5.95 Å. The real crystal's pattern can be another.", "Spin–orbit coupling is added to the collinear state by second variation. In r²SCAN the spin moments within atomic spheres are Cr ±2.79, S2 ±0.03 μB. Without spin–orbit coupling, and on a rough k-mesh, the gap is about 1.7 eV.", "The easiest direction comes out as a. Spins along b cost 0.0279 meV per magnetic atom more, and along c, the hardest, 0.0366. The barrier between the first two is K = 0.0340 MJ/m³. K is less than semilocal functionals usually miss by in an insulator, so which direction is easier isn't settled.", "In meV per magnetic atom, the energy along b less that along a is made of +0.0029 from spin–orbit coupling in second variation and +0.0249 from the dipolar fields between the atoms (without a sample's shape). Half the change in each element's spin–orbit energy is Cs +0.0068, Be +0.0000, Cr −0.0013, S −0.0026. That splits what two elements cause together equally between them, and would add up to the first part if second order were exact.", "Orbital moments are means over a site's atoms, projected on orthogonalised (Löwdin) atomic orbitals, in second variation, and positive where parallel to the atom's spin.", "The dipolar part is summed over the spin density of the run without spin–orbit coupling. It leaves out each atom's field on itself, taking an atom to be all the points that lie nearest to it. With touching spheres as the atoms, it would be +0.0228 meV per magnetic atom, in place of +0.0249.", "In its projected form, r²SCAN sees the spin density only along the direction that is being tested, so a tilt of the spins away from that direction has no exchange field. Symmetry lets the spins cant when they lie along some of these directions. The projected form leaves out the energy of that canting, which can exceed the whole anisotropy, and reverse its sign. Second variation in the multicollinear form, which includes canting but can also give an ion a false anisotropy, above all one of spin ½, would make the whole energy along b less that along a −0.0147 meV per magnetic atom, in place of +0.0279, and b the easiest direction.", "The finest k-mesh has 480 points, with a smearing of 0.05 eV. The directions are compared by their free energies at that smearing. The PAW data and the cutoff, of 528 eV, are the defaults of the DFT code.", "The remaining notes are on the crystal's structure and ground state.", "Without a U, the gap in r²SCAN of a compound with moments on an open d shell can be several times too narrow."]}, "run_times": {"this_property": ["r²SCAN single point (12 atoms, 60 k-points, spin-polarised): 15 s on 4 vCPUs (Intel Xeon).", "NumPy and SciPy, dipolar sum over the spin density: 10 s on 4 vCPUs (Intel Xeon).", "r²SCAN single point with force-theorem magnetic anisotropy, continued from the converged state, 3 runs (12 atoms, 60 k-points, spin-polarised): from 35 s to 2.5 min (480-point k-mesh for the non-self-consistent bands) on 4 vCPUs (Intel Xeon), summing to 5.1 min.", "Together these used 22 vCPU-minutes."]}}